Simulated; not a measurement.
{"formula": "Sr2Al(CO3)F5", "space_group": "P2_1/c", "property": "large polarons", "method": {"name": "r²SCAN, by Fröhlich's model and Feynman's solution of it, from the band masses, the Born charges and the vibrations at Γ", "program": "dft", "known_error": "In our tests on six simple semiconductors and halides, the electrons' coupling lay within 20% of the value that follows from measurements in five (listed by Devreese, arXiv:cond-mat/0004497) and was half of it in CuCl (whose measured phonon we took from memory), and holes, edges of d or f bands and compounds of Pb, Bi or Po weren't tested."}, "notes": ["Masses are in electron masses, at the polar phonons' energy from each band edge, and α is the Fröhlich coupling. The model leaves out short-range forces, which can trap a carrier whatever its α.", "Here k is in the reciprocal vectors of the cell that is given.", "The remaining notes are on the crystal's structure and ground state.", "The gap in r²SCAN is typically 20 to 30% too narrow, by our tests."], "values": {"electron_frohlich_coupling": 4.0, "electron_polaron_binding_meV": 210, "electron_polaron_mass_m_e": 1.6, "hole_frohlich_coupling": null, "hole_polaron_binding_meV": null, "hole_polaron_mass_m_e": null, "mean_longitudinal_polar_phonon_meV": 50}, "structure": {"cell": {"a": 5.466, "b": 8.672, "c": 13.449, "beta": 105.09}, "sites": [["Sr", "4e", 0.1936, 0.1099, 0.4023], ["Sr", "4e", 0.1949, 0.6394, 0.4112], ["Al", "4e", 0.3016, 0.6286, 0.6685], ["C", "4e", 0.3254, 0.1254, 0.6403], ["O", "4e", 0.0905, 0.1214, 0.589], ["O", "4e", 0.3808, 0.1298, 0.7391], ["O", "4e", 0.4971, 0.1247, 0.5906], ["F", "4e", 0.0115, 0.1285, 0.9304], ["F", "4e", 0.1706, 0.7251, 0.2336], ["F", "4e", 0.1762, 0.0277, 0.2266], ["F", "4e", 0.3884, 0.722, 0.0893], ["F", "4e", 0.4086, 0.0073, 0.0869]], "relaxed_in": "r²SCAN", "starting_structure": "a measured one from the Crystallography Open Database"}, "ground_state": {"method": "r²SCAN", "program": "dft", "energy_above_hull_meV_per_atom": 0, "magnetic_order": "none"}, "notes_on_the_results": {"notes": ["ε∞ is 2.30 and ε₀ is 6.88, and 1/ε∞ − 1/ε₀, as a mean over directions, is 0.289. The longitudinal polar modes that screen most lie between 27 and 106 meV. One mean stands for them only roughly.", "Electrons, at Γ: the conductivity mass is 0.62, and α uses ⟨√m⟩² = 0.62. Summed over the polar modes, α is 4.00, and with a mean phonon of 49 meV the length √(ħ/2mω) is 11.1 Å. The polaron is bound by 210 meV, and its mass is 1.6. Another valley at a point near k = (0.41, 0, −0.59), 0.08 eV further from the gap, is left out.", "Holes, at Γ: their bands are flat in some direction, so they have no mass, and the model doesn't apply."]}, "run_times": {"this_property": ["r²SCAN DFPT Γ-point phonons, permittivity and Born charges with their ground state (48 atoms, 20 k-points, further k-points of its own for the field's response): 2.9 min on 16 vCPUs (AMD EPYC).", "r²SCAN single point with band energies, 4 runs (48 atoms, 20 k-points): from 17 s (bands at 17 k-points) to 48 s (bands at 105 k-points) on 16 vCPUs (AMD EPYC), summing to 1.7 min.", "Together these used 74 vCPU-minutes."]}}